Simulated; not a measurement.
{"formula": "Zr3Ti2In3", "space_group": "P6_3/mcm", "property": "magnetic moments under pressure", "method": {"name": "r²SCAN, from cells of slightly less and more volume with the shape and atoms relaxed, at 0 K", "program": "dft", "known_error": "In our tests of r²SCAN on three strongly magnetic metals, the net moment's fall with pressure was within 12% of the measured one in two of them, but three times too small in YFe₂, and in 29 crystals whose d ln m/d ln V was 1 or more, another meta-GGA found no magnetic order in half, and typically differed by a factor of two in the rest."}, "notes": ["The remaining notes are on the crystal's structure and ground state.", "r²SCAN can give a metal moments that are too large, or that the real one lacks, and can choose the wrong order."], "caution": "The crystal's structure or ground state is in some doubt; see the notes after the results.", "structure": {"cell": {"a": 8.346, "c": 5.66}, "sites": [["Zr", "6g", 0.2344, 0, 0.25], ["Ti", "4d", "1/3", "2/3", 0], ["In", "6g", 0.5961, 0, 0.25]], "relaxed_in": "r²SCAN", "starting_structure": "a guess, made by putting other elements into another crystal's structure, and relaxing or resizing it with learned potentials"}, "values": {"log_moment_slope_with_log_volume": 1.82, "hydrostatic_bulk_modulus_GPa": 104}, "ground_state": {"method": "r²SCAN", "program": "dft", "energy_above_hull_meV_per_atom": 16, "magnetic_order": "ferromagnetic", "kind_of_order_is_decided_in_this_method": false}, "notes_on_the_results": {"notes": ["With 2% less and more volume (steps of 0.02 in ln V), and the shape and atoms relaxed, in the same magnetic order, the pressure changes by +2.16 and −1.99 GPa, which is a bulk modulus of 104 GPa. Each 1% of volume changes a by 0.31% and c by 0.39%.", "The integral of the spin density's size, which is 0.30 μB per atom, changes by −3.53% when squeezed and by +3.73% when stretched, so d ln m/d ln V is 1.82. The net moment changes by −0.046 and +0.048 μB per formula unit.", "The remaining notes are on the crystal's structure and ground state.", "The magnetic order is undecided, since the lowest states are too close to rank with confidence."]}, "run_times": {"this_property": ["r²SCAN relaxation in a fixed cell, 5 runs (16 atoms, 324 k-points, spin-polarised): from 39 s (2 steps) to 94 s (3 steps) on 16 vCPUs (Intel Xeon), summing to 5.2 min."]}}